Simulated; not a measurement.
{"formula": "Tl4ZrS4", "space_group": "P-1", "property": "band gap under pressure", "method": {"name": "r²SCAN+rVV10, from cells of slightly less and more volume with the shape and atoms relaxed, at 0 K", "program": "dft", "known_error": "In our tests of r²SCAN on nine mostly stiff crystals without moments, the gap's dE/d ln V was on average 1.0 eV from the measured one and its dE/dP 7 meV per GPa, though a soft crystal's error per GPa can be many times that."}, "notes": ["The slopes leave out spin–orbit coupling, which can change them.", "The remaining notes are on the crystal's structure and ground state.", "The gap in r²SCAN+rVV10 is typically 20 to 30% too narrow, by our tests.", "With spin–orbit coupling a gap in r²SCAN+rVV10 is usually too narrow, so it needn't be nearer the real one than the gap without."], "caution": "Some of these results are doubtful; see the notes after them.", "values": {"gap_slope_with_pressure_meV_per_GPa": -25.5, "gap_slope_with_log_volume_eV": 0.71, "least_direct_gap_slope_with_log_volume_eV": 2.02, "hydrostatic_bulk_modulus_GPa": 28.0}, "structure": {"cell": {"a": 9.045, "b": 9.04, "c": 15.507, "alpha": 103.93, "beta": 105.12, "gamma": 90.19}, "sites": [["Tl", "2i", 0.051, 0.584, 0.801], ["Tl", "2i", 0.2209, 0.2236, 0.4005], ["Tl", "2i", 0.2238, 0.5882, 0.5978], ["Tl", "2i", 0.2274, 0.9497, 0.7962], ["Tl", "2i", 0.2288, 0.4006, 0.9935], ["Tl", "2i", 0.3808, 0.5945, 0.3926], ["Tl", "2i", 0.3924, 0.2048, 0.1941], ["Tl", "2i", 0.3946, 0.7798, 0.999], ["Tl", "2i", 0.4149, 0.9616, 0.5998], ["Tl", "2i", 0.4194, 0.4028, 0.8], ["Zr", "1a", 0, 0, 0], ["Zr", "2i", 0.0172, 0.1829, 0.5996], ["Zr", "2i", 0.1745, 0.8072, 0.1994], ["S", "2i", 0.0605, 0.5485, 0.4031], ["S", "2i", 0.0672, 0.8934, 0.5791], ["S", "2i", 0.071, 0.7304, 0.0201], ["S", "2i", 0.0891, 0.0821, 0.1792], ["S", "2i", 0.0979, 0.2375, 0.7778], ["S", "2i", 0.2386, 0.5347, 0.1958], ["S", "2i", 0.2538, 0.886, 0.3787], ["S", "2i", 0.275, 0.0718, 0.9977], ["S", "2i", 0.2903, 0.2522, 0.6041], ["S", "2i", 0.4438, 0.8788, 0.1962]], "relaxed_in": "r²SCAN+rVV10", "starting_structure": "a measured one from the Crystallography Open Database"}, "ground_state": {"method": "r²SCAN+rVV10", "program": "dft", "energy_above_hull_meV_per_atom": 0, "band_gap_eV": 1.77, "band_gap_with_spin_orbit_eV": 1.66, "magnetic_order": "none"}, "notes_on_the_results": {"notes": ["With 2% less and more volume (steps of 0.02 in ln V), and the shape and atoms relaxed, the pressure changes by +0.60 and −0.52 GPa, which is a bulk modulus of 28.0 GPa. Each 1% of volume changes a by 0.34%, b by 0.35% and c by 0.27%, and the angles too.", "The r²SCAN+rVV10 gap changes by −14 meV when squeezed and by +15 meV when stretched, so dE/d ln V is 0.71 eV and dE/dP is −25.5 meV per GPa.", "The least direct gap changes by −41 meV when squeezed and by +40 meV when stretched, so its dE/d ln V is 2.02 eV and its dE/dP is −72.2 meV per GPa.", "A slope of under 1 eV in the volume is within the method's error, so even its sign is unsure.", "The remaining notes are on the crystal's structure and ground state.", "The ground state's band edges weren't searched for again with spin–orbit coupling, so its gap with that may be too wide."]}, "run_times": {"this_property": ["r²SCAN+rVV10 relaxation in a fixed cell, 9 runs (45 atoms, 40 k-points): from 94 s (3 steps) to 3.8 min (4 steps) on 16 vCPUs (Intel Xeon), summing to 25 min.", "r²SCAN+rVV10 single point with band energies, 3 runs (45 atoms, 12 k-points, bands at 30 k-points): 48 to 53 s each on 16 vCPUs (Intel Xeon), summing to 2.5 min.", "Together these used 7.3 vCPU-hours."]}}